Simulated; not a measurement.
{"subject": "A step of wet etching: the Si–H bond of SiH₂(GeH₃)–H, attacked in water by peracetic acid, as an oxidant, with 3 further water molecules", "context": "The cluster is a free molecule that stands for one site of SiGe, with no lattice to hold it. The etchant is met in mixtures of HF, H₂O₂ and acetic acid. Clusters and etchants are crossed systematically, so this needn't be a workable etch, and one step's rate isn't a film's etch rate.", "cluster_smiles": "[GeH3][SiH2:1][H:2]", "etchant_smiles": "[OH:3][O:4]C(C)=O", "numbered_atoms": "1 is the centre, 2 leaves it, and 3 or an atom like it attacks, and parts from 4. Protons on N, O, S and halogens are free to move, so the names are of the starting forms.", "total_charge": 0, "method": {"search": "A learned potential (OrbMol-v2), with a correction for the solvent that we fitted to DFT, searched at random for the complexes, intermediates and saddles, with protons passing directly or by way of the other molecules. It kept only paths on which the named etchant breaks the named bond, though a water may bind the centre too, and which leave the cluster's other bonds whole. So an attack by another of the molecules, on another bond or on a capping group may be faster. Most of that search ran on a quicker network that we taught to copy the potential, which then refined the lowest. A further search sought only a 1,2-shift, in which the oxidant's O binds one end of the bond, and the other end moves on to it as the oxidant splits. All structures are closed shells, so no path by way of radicals, or of the solid's own electrons and holes, was searched.", "structures_and_vibrations": "B3LYP-D4 in PySCF, in a C-PCM continuum of water with SMD's radii (but at least 2 Å for metals), then converged the lowest candidates, followed each saddle downhill to both its ends by relaxations in short steps, and gave the vibrations, by differences of its forces. Its basis is def2-SVP on H to F, and def2-TZVP on heavier atoms without the main groups' f functions, with diffuse functions on N, chalcogens and halogens. Every structure, vibration and energy here is from DFT or beyond. ", "energies": "Final energies are single points by PySCF, in the def2-TZVPD basis with density fitting, in SMD's continuum of water at 25 °C, with SMD18's radii for Br and I and at least 2 Å for each metal. Elements past Kr have def2's scalar-relativistic core potentials, and there is no other relativity, no spin–orbit coupling and no counterpoise correction. The second continuum is C-PCM, with 1.2 times the van der Waals radii (1.32 Å for H, and at least 2.4 Å for metals) and no surface tensions. The values in a vacuum are on the same structures. There most ions with two or more negative charges don't bind their last electrons, which only the basis holds in. CCSD(T) is a composite estimate of its basis limit in a vacuum, with ωB97M-V's solvation energy added: Hartree–Fock in quadruple zeta, MP2's correlation extrapolated from triple and quadruple zeta (both by PySCF), and Psi4's DLPNO-CCSD(T) less its local MP2 in triple zeta, with its normal cut-offs, but for a tight one on pairs and looser ones on triples. The bases are jun-cc-pV(n+d)Z for H, B to F and Al to Cl, cc-pwCVnZ for the d block, and aug-cc-pwCVnZ less its highest diffuse shell for the heavier p block, with core potentials from Cu on. The d block's outer cores and the heavier p block's d shells are correlated, and other cores are frozen. On 14 small reactions of ours, the local approximation was 0.014 eV (0.6% of their mean size) from canonical CCSD(T) on average, and at most 0.04 eV (3%), and bound every complex a little too weakly.", "charges_and_bond_orders": "Charges, Wiberg's bond orders (both in intrinsic atomic orbitals) and frontier levels are ωB97M-V's in SMD. Atoms are numbered by their lines in that point's own structure, and angles are in degrees.", "free_energies": "A free energy adds to each method's energy the zero-point and thermal terms of a rigid rotor and harmonic oscillator, with Grimme's free-rotor entropy for soft modes, at 1 mol/L. Each state is the lowest arrangement that was found for it, with no symmetry number or entropy of conformers, so values are for one bond. Changes of conformer and of hydrogen bonds, the moves of protons away from an intermediate's centre or within the reactants' and products' complexes, and a metal's uptake of water are all taken to be fast.", "barriers_and_rates": "The barrier is the largest rise in free energy along the path, from the separate reactants, their complex, or any intermediate that is reached before that rise's top. B3LYP-D4, with estimated thermal terms, judges which minima off the path are so reached. But where such a minimum seemed deep enough to raise the barrier, and its way in lay within about 30 kJ/mol of that top, ωB97M-V at 25 °C settles it for all methods. Every method's barrier is along the path that is lowest by ωB97M-V, which needn't be its own lowest. Rates are Eyring's, with no tunnelling or recrossing. The continuum is that of pure water at 25 °C at every temperature, which is a rough stand-in for a hot or concentrated bath, and its own entropy is counted in the energy. Bringing molecules together costs a gas's entropy here, so a barrier from the separate reactants probably grows too fast with temperature, by roughly 15 kJ/mol in 100 K, and these rates give no reliable activation energy."}, "known_errors": "These calculations missed their check against measurements, in every method. On 31 measured rates of molecules in water, ωB97M-V's barriers are 13 kJ/mol (17%) off on average, which is over a hundredfold in rate. It orders 49 of 53 clearly different pairs of molecules' rates rightly, but its differences are about as far off as the measured ones are large. Against 19 etch rates of Si, Ge and their compounds, each taken as one site's barrier, it's 27 kJ/mol (30%) off, and orders only 16 of 21 clear pairs rightly, so it doesn't predict selectivities. Its 22 activation energies are 30 kJ/mol (51%) too low on average. No molecule tested an oxidation, fluoride's attack on Si, or any bond of Si or Ge but Si–O, and nothing tested HfO₂, ZrO₂, a low-k film or any III–V compound but AlN. For Si–Si and Si–H bonds, ωB97M-V's barriers are 4 kJ/mol (5%) off on average against five etch rates of silicon, in baths with no oxidant. In our oxidations by peroxides, ωB97M-V is on average 14 kJ/mol (about 12% of the barrier) above CCSD(T) at 100 highest saddles whose O–O is over 1.7 Å, by up to 49, but on average level with it at 292 shorter ones. So a barrier with a long O–O is probably too high, and its choice between two mechanisms with unlike O–O lengths is unreliable. The products' complex is the lowest oxidised form that was found, which may lie further steps beyond the last saddle. In our own tests, three new searches in place of the one, with an earlier and less thorough way of following them up, moved 102 barriers by 4 kJ/mol (6%) on average, 13 of them by over 10, and by at most 26. Converging and vibrating the structures again in a triple-zeta basis on every atom moved 21 smaller cases' barriers by 1.2 kJ/mol (1.4%) on average, and by at most 4. The forces leave out the grid's response. Adding it, on a finer grid, moved 34 structures' free energies by 0.3 kJ/mol on average (0.4% of a typical barrier), and by at most 3.", "separate_reactants": {"about": "The zero of every level is the cluster alone at 1 mol/L, and the etchant together with its waters at 1 mol/L, each in the continuum.", "cluster": {"centre": "Si1", "centre's_charge": 0.43, "centre's_neighbours": [{"atoms": "Si1–H3", "group": "H, which leaves", "length_ang": 1.486, "bond_order": 0.96, "charge": -0.13}, {"atoms": "Si1–Ge2", "group": "GeH₃", "length_ang": 2.39, "bond_order": 1.01, "charge": 0.23, "angle_from_the_leaving_atom": 110}, {"atoms": "Si1–H4", "group": "H", "length_ang": 1.486, "bond_order": 0.96, "charge": -0.13, "angle_from_the_leaving_atom": 109}, {"atoms": "Si1–H5", "group": "H", "length_ang": 1.486, "bond_order": 0.96, "charge": -0.13, "angle_from_the_leaving_atom": 109}], "highest_filled_eV": -10.049, "lowest_empty_eV": 1.314}, "etchant_with_its_waters": {"molecules": "C₂H₄O₃ + 3 H₂O", "highest_filled_eV": -11.032}}, "mechanism": "oxidation in several steps", "lowest_path_found": [{"point": "the reactants' complex", "molecules": "C₂H₄O₃ + GeSiH₆ + 3 H₂O", "free_energy_at_25_C_kJ_per_mol": {"ωB97M-V": 23.7, "PBE0-D3(BJ)": 23.3, "r²SCAN-D4": 24.7, "LC-ωPBE-D3(BJ)": 22.4, "ωB97M-V in C-PCM": 36.7}, "energy_without_thermal_terms_by_ωB97M-V_kJ_per_mol": -27.4, "centre": "Si2", "centre's_charge": 0.43, "centre's_neighbours": [{"atoms": "Si2–H3", "group": "H, which leaves", "length_ang": 1.483, "bond_order": 0.96, "charge": -0.13}, {"atoms": "Si2–Ge1", "group": "GeH₃", "length_ang": 2.389, "bond_order": 1.01, "charge": 0.22, "angle_from_the_leaving_atom": 111}, {"atoms": "Si2–H15", "group": "H", "length_ang": 1.485, "bond_order": 0.96, "charge": -0.13, "angle_from_the_leaving_atom": 109}, {"atoms": "Si2–H16", "group": "H", "length_ang": 1.488, "bond_order": 0.96, "charge": -0.13, "angle_from_the_leaving_atom": 108}]}, {"point": "saddle 1", "what": "Between the two ends of its descents, Si2–O4 forms, H22 moves from O11 to O9 and H25 moves from O4 to O11.", "unstable_mode_per_cm": "372i", "that_mode_mostly_changes": ["O11–H22", "O9–H22"], "free_energy_at_25_C_kJ_per_mol": {"ωB97M-V": 86.0, "PBE0-D3(BJ)": 78.6, "r²SCAN-D4": 70.5, "LC-ωPBE-D3(BJ)": 88.8, "ωB97M-V in C-PCM": 89.6}, "energy_without_thermal_terms_by_ωB97M-V_kJ_per_mol": 48.1, "note": "By ωB97M-V, with the thermal terms, it lies under a neighbouring minimum, and so is no barrier from that side.", "centre": "Si2", "centre's_charge": 0.63, "centre's_neighbours": [{"atoms": "Si2–H3", "group": "H, which leaves", "length_ang": 1.491, "bond_order": 0.89, "charge": -0.18}, {"atoms": "Si2–Ge1", "group": "GeH₃", "length_ang": 2.488, "bond_order": 0.82, "charge": 0.06, "angle_from_the_leaving_atom": 95}, {"atoms": "Si2–O4", "group": "O(O)", "length_ang": 2.015, "bond_order": 0.29, "charge": -0.51, "hydrogen_bonds_accepted": 1, "angle_from_the_leaving_atom": 79}, {"atoms": "Si2–H15", "group": "H", "length_ang": 1.487, "bond_order": 0.91, "charge": -0.18, "angle_from_the_leaving_atom": 121}, {"atoms": "Si2–H16", "group": "H", "length_ang": 1.487, "bond_order": 0.92, "charge": -0.18, "angle_from_the_leaving_atom": 120}], "other_changing_bonds": [{"atoms": "O4–H25", "length_ang": 1.55, "bond_order": 0.18}, {"atoms": "O9–H22", "length_ang": 1.158, "bond_order": 0.47}, {"atoms": "O11–H22", "length_ang": 1.265, "bond_order": 0.37}, {"atoms": "O11–H25", "length_ang": 1.023, "bond_order": 0.66}]}, {"point": "intermediate 1", "what": "an adduct", "molecules": "GeSiC₂H₉O₃⁻ + H₃O⁺ + 2 H₂O", "free_energy_at_25_C_kJ_per_mol": {"ωB97M-V": 89.7, "PBE0-D3(BJ)": 83.5, "r²SCAN-D4": 75.6, "LC-ωPBE-D3(BJ)": 93.8, "ωB97M-V in C-PCM": 94.3}, "energy_without_thermal_terms_by_ωB97M-V_kJ_per_mol": 46.4, "centre": "Si2", "centre's_charge": 0.64, "centre's_neighbours": [{"atoms": "Si2–H3", "group": "H, which leaves", "length_ang": 1.492, "bond_order": 0.89, "charge": -0.18}, {"atoms": "Si2–Ge1", "group": "GeH₃", "length_ang": 2.499, "bond_order": 0.81, "charge": 0.04, "angle_from_the_leaving_atom": 94}, {"atoms": "Si2–O4", "group": "O(O)", "length_ang": 1.98, "bond_order": 0.32, "charge": -0.52, "hydrogen_bonds_accepted": 1, "angle_from_the_leaving_atom": 79}, {"atoms": "Si2–H15", "group": "H", "length_ang": 1.488, "bond_order": 0.91, "charge": -0.18, "angle_from_the_leaving_atom": 122}, {"atoms": "Si2–H16", "group": "H", "length_ang": 1.488, "bond_order": 0.91, "charge": -0.18, "angle_from_the_leaving_atom": 120}], "imaginary_modes_counted_as_real_per_cm": ["7i"]}, {"point": "saddle 2", "what": "Between the two ends of its descents, H3–O4 forms, Si2–H3 breaks, O4–O5 breaks and H23 moves from O10 to O8.", "unstable_mode_per_cm": "582i", "that_mode_mostly_changes": ["H3–O4", "O4–O5"], "free_energy_at_25_C_kJ_per_mol": {"ωB97M-V": 137.8, "PBE0-D3(BJ)": 115.8, "r²SCAN-D4": 85.2, "LC-ωPBE-D3(BJ)": 157.0, "ωB97M-V in C-PCM": 145.8}, "energy_without_thermal_terms_by_ωB97M-V_kJ_per_mol": 93.2, "centre": "Si2", "centre's_charge": 0.72, "centre's_neighbours": [{"atoms": "Si2–H3", "group": "H, which leaves", "length_ang": 1.557, "bond_order": 0.65, "charge": -0.13}, {"atoms": "Si2–Ge1", "group": "GeH₃", "length_ang": 2.474, "bond_order": 0.82, "charge": 0.1, "angle_from_the_leaving_atom": 88}, {"atoms": "Si2–O4", "group": "O(O)", "length_ang": 1.797, "bond_order": 0.47, "charge": -0.55, "hydrogen_bonds_accepted": 1, "angle_from_the_leaving_atom": 63}, {"atoms": "Si2–H15", "group": "H", "length_ang": 1.492, "bond_order": 0.89, "charge": -0.19, "angle_from_the_leaving_atom": 130}, {"atoms": "Si2–H16", "group": "H", "length_ang": 1.489, "bond_order": 0.91, "charge": -0.18, "angle_from_the_leaving_atom": 117}], "other_changing_bonds": [{"atoms": "H3–O4", "length_ang": 1.769, "bond_order": 0.18}, {"atoms": "O4–O5", "length_ang": 1.682, "bond_order": 0.68}, {"atoms": "O8–H23", "length_ang": 1.54, "bond_order": 0.17}, {"atoms": "O10–H23", "length_ang": 1.023, "bond_order": 0.65}], "other_imaginary_modes_counted_as_real_per_cm": ["28i", "15i"]}, {"point": "the products' complex", "molecules": "C₂H₄O₂ + GeSiH₆O + 3 H₂O", "free_energy_at_25_C_kJ_per_mol": {"ωB97M-V": -396.1, "PBE0-D3(BJ)": -392.6, "r²SCAN-D4": -389.3, "LC-ωPBE-D3(BJ)": -398.2, "ωB97M-V in C-PCM": -390.4}, "energy_without_thermal_terms_by_ωB97M-V_kJ_per_mol": -455.9, "centre": "Si2", "centre's_charge": 0.89, "centre's_neighbours": [{"atoms": "Si2–H3", "group": "H(O), which leaves", "length_ang": 2.963, "bond_order": 0, "charge": 0.39}, {"atoms": "Si2–Ge1", "group": "GeH₃", "length_ang": 2.397, "bond_order": 0.96, "charge": 0.18}, {"atoms": "Si2–O4", "group": "OH", "length_ang": 1.666, "bond_order": 0.75, "charge": -0.9, "hydrogen_bonds_accepted": 0}, {"atoms": "Si2–H15", "group": "H", "length_ang": 1.484, "bond_order": 0.93, "charge": -0.15}, {"atoms": "Si2–H16", "group": "H", "length_ang": 1.487, "bond_order": 0.9, "charge": -0.18}]}], "barrier": {"at_25_C_kJ_per_mol": {"ωB97M-V": 137.8, "PBE0-D3(BJ)": 115.8, "r²SCAN-D4": 85.2, "LC-ωPBE-D3(BJ)": 157.0, "ωB97M-V in C-PCM": 145.8}, "range_over_the_methods_kJ_per_mol": 71.8, "that_range_as_percent_of_ωB97M-V's_barrier": 52, "by_ωB97M-V_it_runs": "from the separate reactants to saddle 2", "its_parts_by_ωB97M-V_kJ_per_mol": {"energy_in_a_vacuum": 106.8, "the_continuum": -13.6, "zero_point_energy": -2.2, "thermal_enthalpy": 0.5, "minus_T_times_entropy": 46.4}, "the_same_rise_by_the_structures'_B3LYP-D4_kJ_per_mol": 119.5}, "rates": [{"celsius": 25, "barrier_by_ωB97M-V_kJ_per_mol": 137.8, "log10_of_the_rate_per_second_with_1_mol_per_L_of_etchant": {"ωB97M-V": -11.4, "PBE0-D3(BJ)": -7.5, "r²SCAN-D4": -2.1, "LC-ωPBE-D3(BJ)": -14.7, "ωB97M-V in C-PCM": -12.7}, "log10_of_the_dilute_rate_constant_from_the_separate_reactants_by_ωB97M-V_L_per_mol_s": -11.4}, {"celsius": 80, "barrier_by_ωB97M-V_kJ_per_mol": 146.9, "log10_of_the_rate_per_second_with_1_mol_per_L_of_etchant": {"ωB97M-V": -8.9, "PBE0-D3(BJ)": -5.6, "r²SCAN-D4": -1.1, "LC-ωPBE-D3(BJ)": -11.7, "ωB97M-V in C-PCM": -10.0}}], "another_path": {"mechanism": "oxidation in one step", "points": ["the reactants' complex", {"point": "saddle 3", "what": "Between the two ends of its descents, Si2–O4 forms, H3–O4 forms, Si2–H3 breaks, O4–O5 breaks, H17 moves from O10 to O8, H22 moves from O4 to O9 and H23 moves from O9 to O10.", "unstable_mode_per_cm": "514i", "that_mode_mostly_changes": ["H3–O4", "O4–O5"], "free_energy_at_25_C_kJ_per_mol": {"ωB97M-V": 138.6, "PBE0-D3(BJ)": 123.2, "r²SCAN-D4": 95.7, "LC-ωPBE-D3(BJ)": 155.5, "ωB97M-V in C-PCM": 146.4}, "energy_without_thermal_terms_by_ωB97M-V_kJ_per_mol": 90.8, "centre": "Si2", "centre's_charge": 0.69, "centre's_neighbours": [{"atoms": "Si2–H3", "group": "H, which leaves", "length_ang": 1.574, "bond_order": 0.63, "charge": -0.19}, {"atoms": "Si2–Ge1", "group": "GeH₃", "length_ang": 2.454, "bond_order": 0.83, "charge": 0.09, "angle_from_the_leaving_atom": 162}, {"atoms": "Si2–O4", "group": "O(O)", "length_ang": 1.783, "bond_order": 0.52, "charge": -0.53, "hydrogen_bonds_accepted": 1, "angle_from_the_leaving_atom": 66}, {"atoms": "Si2–H15", "group": "H", "length_ang": 1.509, "bond_order": 0.86, "charge": -0.21, "angle_from_the_leaving_atom": 96}, {"atoms": "Si2–H16", "group": "H", "length_ang": 1.507, "bond_order": 0.87, "charge": -0.19, "angle_from_the_leaving_atom": 94}], "other_changing_bonds": [{"atoms": "H3–O4", "length_ang": 1.837, "bond_order": 0.15}, {"atoms": "O4–O5", "length_ang": 1.604, "bond_order": 0.76}, {"atoms": "O9–H23", "length_ang": 1.54, "bond_order": 0.18}, {"atoms": "O10–H23", "length_ang": 1.029, "bond_order": 0.64}]}, "the products' complex"], "barrier_at_25_C_kJ_per_mol": {"ωB97M-V": 138.6, "PBE0-D3(BJ)": 123.2, "r²SCAN-D4": 95.7, "LC-ωPBE-D3(BJ)": 155.5, "ωB97M-V in C-PCM": 146.4}}, "rival_saddles": [{"between_the_same_states_as": "saddle 3", "point": "saddle 4", "what": "Between the two ends of its descents, Si2–O4 forms, H3–O4 forms, Si2–H3 breaks, O4–O5 breaks, H17 moves from O4 to O11, H21 moves from O9 to O8, H24 moves from O10 to O9 and H25 moves from O11 to O10.", "unstable_mode_per_cm": "783i", "that_mode_mostly_changes": ["H3–O4", "Si2–H3"], "free_energy_at_25_C_kJ_per_mol": {"ωB97M-V": 150.4, "PBE0-D3(BJ)": 117.6, "r²SCAN-D4": 82.8, "LC-ωPBE-D3(BJ)": 170.6, "ωB97M-V in C-PCM": 163.2}, "energy_without_thermal_terms_by_ωB97M-V_kJ_per_mol": 107.7, "centre": "Si2", "centre's_charge": 0.49, "centre's_neighbours": [{"atoms": "Si2–H3", "group": "H, which leaves", "length_ang": 1.594, "bond_order": 0.61, "charge": 0.0}, {"atoms": "Si2–Ge1", "group": "GeH₃", "length_ang": 2.394, "bond_order": 0.99, "charge": 0.25, "angle_from_the_leaving_atom": 106}, {"atoms": "Si2–O4", "group": "OH(O)", "length_ang": 2.844, "bond_order": 0.13, "charge": -0.44, "hydrogen_bonds_accepted": 0, "angle_from_the_leaving_atom": 14}, {"atoms": "Si2–H15", "group": "H", "length_ang": 1.484, "bond_order": 0.96, "charge": -0.11, "angle_from_the_leaving_atom": 104}, {"atoms": "Si2–H16", "group": "H", "length_ang": 1.482, "bond_order": 0.96, "charge": -0.11, "angle_from_the_leaving_atom": 107}], "other_changing_bonds": [{"atoms": "H3–O4", "length_ang": 1.349, "bond_order": 0.32}, {"atoms": "O4–O5", "length_ang": 1.783, "bond_order": 0.56}, {"atoms": "O4–H17", "length_ang": 1.022, "bond_order": 0.67}]}], "net_reaction": {"about": "That bond's reaction with the neutral reagent, between separate molecules in the continuum with no explicit water, each at 1 mol/L but for water, which is pure. The path's own products may differ from these, as by taking up water. Against eight measured equilibria, ωB97M-V's net reactions are 28 kJ/mol (109%) too favourable for the four in which HF replaces a borate's OH, and 6 (47%) off on average for the rest.", "smiles": "CC(=O)OO + [SiH3][GeH3] >> CC(=O)O + O[SiH2][GeH3]", "free_energy_at_25_C_kJ_per_mol": {"ωB97M-V": -410.6, "PBE0-D3(BJ)": -401.9, "r²SCAN-D4": -397.0, "LC-ωPBE-D3(BJ)": -412.1, "CCSD(T)": -419.7, "ωB97M-V in C-PCM": -406.1}, "energy_without_thermal_terms_by_ωB97M-V_kJ_per_mol": -419.2}, "starts_in_the_search": 9742, "series": ["Si–H, with H or GeH₃ on the centre, in which what changes is the number of GeH₃ groups on the centre", "Si(GeH₃)–H, with H or OH on the centre, in which what changes is the number of OH groups on the centre", "Si(GeH₃)–H, with H or F on the centre, in which what changes is the number of F groups on the centre", "SiH₂(GeH₃)–H with each etchant"], "structures_ang": {"the separate cluster": ["Si -0.064 -1.006 -0.659", "Ge 0.063 0.990 0.649", "H -1.444 -1.201 -1.174", "H 0.865 -0.924 -1.816", "H 0.305 -2.189 0.162", "H -0.323 2.220 -0.197", "H 1.495 1.201 1.182", "H -0.896 0.911 1.854"], "the reactants' complex": ["Ge -2.259 -0.091 0.793", "Si -1.946 1.910 -0.473", "H -0.643 2.548 -0.160", "O 2.324 -1.482 -0.178", "O 1.266 -1.940 -1.023", "C 0.672 -0.950 -1.725", "C -0.364 -1.508 -2.651", "O 0.965 0.223 -1.616", "O 2.228 1.828 0.284", "O 0.940 1.161 2.607", "O 1.153 -1.500 2.156", "H -3.690 -0.629 0.579", "H -2.079 0.193 2.299", "H -1.270 -1.198 0.390", "H -2.013 1.629 -1.929", "H -3.029 2.872 -0.134", "H 1.875 -1.498 0.736", "H -1.279 -0.908 -2.552", "H 0.009 -1.401 -3.682", "H -0.573 -2.565 -2.445", "H 1.881 1.180 -0.367", "H 3.165 1.603 0.386", "H 0.015 1.442 2.529", "H 1.377 1.471 1.774", "H 1.018 -0.538 2.372", "H 0.258 -1.852 2.028"], "saddle 1": ["Ge -4.359 -0.562 -0.689", "Si -1.878 -0.402 -0.624", "H -1.841 1.077 -0.439", "O 0.108 -0.075 -0.512", "O 0.862 -1.289 -0.661", "C 1.545 -1.633 0.436", "C 2.294 -2.916 0.234", "O 1.556 -0.978 1.466", "O 1.605 3.202 0.425", "O 0.701 1.539 2.161", "O 1.406 1.864 -1.583", "H -4.936 -2.001 -0.898", "H -5.107 -0.077 0.598", "H -5.065 0.257 -1.820", "H -1.712 -1.328 0.527", "H -1.666 -0.983 -1.976", "H 1.245 2.582 1.161", "H 2.139 -3.333 -0.768", "H 1.957 -3.637 0.995", "H 3.365 -2.724 0.400", "H 1.007 3.968 0.373", "H 1.533 2.600 -0.562", "H 0.935 0.636 1.833", "H 1.122 1.612 3.032", "H 0.905 1.044 -1.230", "H 2.278 1.556 -1.878"], "intermediate 1": ["Ge -4.274 -0.461 -0.572", "Si -1.777 -0.387 -0.644", "H -1.706 1.102 -0.590", "O 0.184 -0.115 -0.666", "O 0.906 -1.355 -0.747", "C 1.567 -1.665 0.372", "C 2.302 -2.965 0.234", "O 1.575 -0.969 1.375", "O 1.366 3.208 0.484", "O 0.512 1.448 2.061", "O 1.572 1.897 -1.607", "H -4.914 -1.890 -0.611", "H -4.948 0.173 0.693", "H -5.014 0.270 -1.743", "H -1.601 -1.225 0.573", "H -1.679 -1.094 -1.949", "H 1.004 2.502 1.174", "H 2.131 -3.435 -0.741", "H 1.973 -3.638 1.040", "H 3.377 -2.771 0.373", "H 0.681 3.890 0.364", "H 1.487 2.686 -0.449", "H 0.828 0.571 1.722", "H 0.885 1.531 2.953", "H 1.075 1.065 -1.328", "H 2.489 1.624 -1.771"], "saddle 2": ["Ge -3.498 1.046 -0.486", "Si -1.332 0.047 -1.141", "H -0.700 1.466 -1.053", "O 0.455 0.149 -1.299", "O 1.320 -1.265 -1.584", "C 1.707 -1.892 -0.513", "C 2.386 -3.208 -0.806", "O 1.552 -1.502 0.652", "O 2.074 2.123 -0.296", "O 1.303 0.793 1.747", "O -1.056 1.354 2.639", "H -4.699 0.059 -0.359", "H -3.432 1.739 0.915", "H -4.007 2.180 -1.425", "H -1.358 -1.062 -0.144", "H -1.699 -0.442 -2.499", "H 1.531 1.515 -0.855", "H 3.357 -3.224 -0.290", "H 2.523 -3.375 -1.881", "H 1.762 -4.013 -0.384", "H 1.599 1.457 1.023", "H 1.706 3.008 -0.444", "H 1.311 -0.116 1.278", "H 0.352 1.011 2.044", "H -1.758 1.537 1.991", "H -1.396 0.615 3.170"], "the products' complex": ["Ge -0.775 2.666 -1.361", "Si 0.956 1.863 0.089", "H 1.382 0.282 2.559", "O 0.361 1.429 1.584", "O -1.274 -0.910 -1.032", "C -0.250 -1.494 -1.393", "C 0.241 -1.469 -2.811", "O 0.524 -2.171 -0.571", "O 1.799 -0.477 3.029", "O -0.074 -2.201 1.959", "O -1.849 -0.108 1.489", "H -0.543 2.183 -2.808", "H -2.157 2.162 -0.902", "H -0.820 4.210 -1.380", "H 1.971 2.913 0.348", "H 1.645 0.707 -0.545", "H -0.495 0.920 1.599", "H 0.582 -2.468 -3.120", "H 1.109 -0.791 -2.859", "H -0.542 -1.100 -3.484", "H 0.661 -1.689 2.377", "H 2.687 -0.552 2.647", "H 0.219 -2.150 0.405", "H -0.844 -1.602 2.039", "H -1.776 -0.419 0.552", "H -2.737 0.265 1.590"], "saddle 3": ["Ge -1.593 -2.153 -1.376", "Si -0.570 0.006 -1.939", "H -0.104 1.507 -1.860", "O -0.833 0.764 -0.346", "O -1.532 -0.058 0.841", "C -0.687 -0.647 1.657", "C -1.391 -1.445 2.722", "O 0.539 -0.602 1.568", "O 0.388 3.068 0.586", "O 2.174 1.257 0.819", "O 3.147 0.695 -1.496", "H -0.957 -2.988 -0.227", "H -3.113 -2.125 -1.043", "H -1.488 -3.075 -2.630", "H 0.769 -0.545 -2.364", "H -1.368 0.200 -3.203", "H 1.542 0.497 1.044", "H -0.859 -1.320 3.675", "H -2.445 -1.158 2.823", "H -1.336 -2.505 2.425", "H 0.040 3.350 1.447", "H -0.243 2.387 0.252", "H 1.556 2.077 0.744", "H 2.567 1.065 -0.109", "H 3.368 1.487 -2.014", "H 2.430 0.260 -1.994"], "saddle 4": ["Ge -2.241 1.900 2.417", "Si 0.086 2.081 1.886", "H 0.271 1.339 0.487", "O 1.070 0.772 -0.439", "O 1.953 -0.018 -1.772", "C 1.153 -0.626 -2.598", "C 1.883 -1.237 -3.779", "O -0.071 -0.724 -2.480", "O -2.009 -0.578 -0.536", "O -0.971 -1.761 1.697", "O 1.621 -1.222 1.171", "H -2.517 0.547 3.094", "H -3.064 2.010 1.122", "H -2.625 3.046 3.373", "H 0.543 3.468 1.623", "H 0.994 1.416 2.849", "H 1.330 0.000 0.178", "H 1.463 -0.805 -4.701", "H 1.680 -2.319 -3.784", "H 2.964 -1.060 -3.744", "H -1.263 -0.526 -1.178", "H -2.271 0.341 -0.376", "H -1.278 -1.263 2.470", "H -1.391 -1.308 0.921", "H 0.696 -1.500 1.413", "H 1.996 -1.972 0.684"]}, "run_times": ["search by a learned potential (OrbMol-v2) plus a model of solvation, 2 runs (26 atoms): 275 to 662 s each on 32 vCPUs (AMD EPYC).", "convergence of saddles, with the descents to their ends, by B3LYP-D4 in C-PCM water, in PySCF, 4 runs (26 atoms): 712 to 916 s each on 8 vCPUs (AMD EPYC, Intel Xeon).", "relaxation of the lowest candidates by B3LYP-D4 in C-PCM water, in PySCF, 4 runs (26 atoms): 45 to 450 s each on 8 vCPUs (AMD EPYC).", "vibrations by B3LYP-D4 in C-PCM water, in PySCF, 8 runs (18 to 26 atoms): 214 to 976 s each on 16 vCPUs (AMD EPYC, Intel Xeon).", "def2-TZVPD single points in PySCF, in four functionals in SMD water, and in ωB97M-V also in C-PCM and a vacuum, 13 runs (8 to 26 atoms): 44 to 1,448 s each on 4 vCPUs (AMD EPYC, Intel Xeon).", "search by a learned potential (OrbMol-v2) plus a model of solvation, 4 runs (8 to 9 atoms): 20 to 279 s each on 4 vCPUs (AMD EPYC).", "relaxation of the lowest candidates by B3LYP-D4 in C-PCM water, in PySCF, 5 runs (8 to 18 atoms): 14 to 246 s each on 4 vCPUs (AMD EPYC).", "vibrations by B3LYP-D4 in C-PCM water, in PySCF, 4 runs (8 to 9 atoms): 50 to 129 s each on 4 vCPUs (AMD EPYC).", "search by a learned potential (OrbMol-v2) plus a model of solvation, 2 runs (18 atoms): 284 to 634 s each on 16 vCPUs (AMD EPYC)."]}